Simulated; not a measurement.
{"formula": "Nb2Te3O11", "space_group": "P2_12_12", "property": "surface energy and band edges", "of": {"face": "(0 0 1)", "termination": "2 O, with 2 Nb at 1.79 Å beneath it as cut"}, "method": {"name": "r²SCAN on a slab", "program": "dft"}, "notes": ["The cut isn't flat, but goes round some atoms.", "The cut breaks 3.3 Nb–O (2.24 Å) bonds per nm², for the two new faces together.", "The slab is bare and stoichiometric. A learned potential (PET-OMat) chose its cut and starting positions, from which r²SCAN relaxed it, with its middle held.", "The values leave out spin–orbit coupling.", "The remaining notes are on the crystal's structure and ground state.", "In a wide-gap oxide of Ti, V, Nb, Ta, Mo or W, the gap in r²SCAN is typically 0 to 15% below the measured edge of absorption, by our tests."], "caution": "Some of these results are doubtful; see the notes after them.", "structure": {"cell": {"a": 7.8, "b": 15.764, "c": 4.028}, "sites": [["Nb", "4c", 0.1284, 0.3983, 0.2523], ["Te", "2a", 0, 0, 0.1372], ["Te", "4c", 0.1902, 0.2032, 0.8587], ["O", "2b", 0, 0.5, 0.1959], ["O", "4c", 0.0819, 0.6722, 0.2114], ["O", "4c", 0.1366, 0.1148, 0.1597], ["O", "4c", 0.1461, 0.9563, 0.8063], ["O", "4c", 0.1485, 0.3933, 0.697], ["O", "4c", 0.2486, 0.782, 0.8123]], "relaxed_in": "r²SCAN", "starting_structure": "a measured one from the Crystallography Open Database", "slab": {"atoms": 96, "thickness_A": 12.1, "surface_cell": {"a": 7.8, "b": 15.76, "gamma": 90.0}}}, "values": {"surface_energy_J_per_m2": null, "ionisation_energy_eV": null, "electron_affinity_eV": null}, "ground_state": {"method": "r²SCAN", "program": "dft", "energy_above_hull_meV_per_atom": 0, "magnetic_order": "none"}, "notes_on_the_results": {"notes": ["More than 3.5 Å below the face, neighbouring atoms move 0.7 Å against each other as the slab relaxes, so it may no longer be a piece of this crystal. So its figures are unreliable, and none is given as a value."], "on_the_method": {"known_error": "None applies, since it gives no value."}}, "run_times": {"this_property": ["The learned potential PET-OMat, first guess at the structure, which DFT may not use (32 atoms): 14 s on 4 vCPUs (Intel Xeon).", "The learned potential PET-OMat, screening and relaxations of candidate slabs, 3 runs (at most 128 atoms): from 4.2 min (1 face) to 27 min (13 faces) on 16 vCPUs (AMD EPYC), summing to 39 min.", "r²SCAN relaxation in a fixed cell, 7 runs (cell with vacuum): from 24 s (32 atoms, 12 k-points, 9 steps) to 2.5 min (160 atoms, 3 k-points, 10 steps) on 16 vCPUs (AMD EPYC), summing to 10 min.", "r²SCAN single point, 8 runs (cell with vacuum): from 13 s (32 atoms, 15 k-points) to 2.1 min (160 atoms, 6 k-points) on 16 vCPUs (AMD EPYC), summing to 7.7 min.", "r²SCAN single point, 4 runs (32 atoms): from 28 s (6 k-points, cell with vacuum) to 38 s (42 k-points) on 4 vCPUs (AMD EPYC), summing to 2.3 min.", "r²SCAN single point with band energies, 3 runs (cell with vacuum): from 72 s (64 atoms, 15 k-points, bands at 26 k-points) to 5.6 min (160 atoms, 6 k-points, bands at 14 k-points) on 16 vCPUs (AMD EPYC), summing to 12 min.", "r²SCAN single point with band energies, 2 runs (32 atoms, bands at 1 k-point): 21 s (18 k-points) and 28 s (20 k-points) on 4 vCPUs (AMD EPYC).", "HSE06 single point with band energies (32 atoms, 18 k-points, bands at 2 k-points): 65 s on 16 vCPUs (Intel Xeon).", "HSE06 single point, 2 runs (cell with vacuum): 44 s (32 atoms, 6 k-points) and 2.1 min (96 atoms, 2 k-points) on 16 vCPUs (AMD EPYC).", "Together these used 19 vCPU-hours.", "These runs were for 4 cuts of its faces together."]}}